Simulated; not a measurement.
{"formula": "LiCoPdO4", "space_group": "Imma", "property": "effective masses", "method": {"name": "r²SCAN+U without spin–orbit coupling or phonons, as the bare bands' conductivity masses, averaged over each edge's carriers at 300 K", "program": "The DFT code and BoltzTraP2 26.3.1"}, "notes": ["A carrier's mass is the harmonic mean over directions.", "The distance to the next band is the least at one k-point, among the states within 0.1 eV of the edge.", "Coordinates of k are in the reciprocal axes of the conventional cell.", "The remaining notes are on the crystal's structure and ground state.", "In a compound of low-spin Fe, Co or Ni without moments, the gap in r²SCAN+U can be too wide as well as too narrow."], "caution": "Some of these results are doubtful; see the notes after them.", "values": {"electron_mass_mₑ": 0.83, "electron_masses_by_direction_mₑ": {"along c": 0.76, "along a": 0.87, "along b": 0.88}, "electron_density_of_states_mass_mₑ": 1.0, "effective_density_of_conduction_states_at_300_K_per_cm3": 2.7e+19, "conduction_bottom_at": "zone-boundary point k = (0, 0, 1)", "distance_to_the_next_conduction_band_eV": 0.0, "hole_mass_mₑ": 4.5, "hole_masses_by_direction_mₑ": {"along a": 3.2, "along b": 5.3, "along c": 5.9}, "hole_density_of_states_mass_mₑ": 12, "effective_density_of_valence_states_at_300_K_per_cm3": 9.9e+20, "valence_top_at": "zone-boundary point k = (0, 0, 1)", "distance_to_the_next_valence_band_eV": 0.0}, "structure": {"cell": {"a": 5.681, "b": 5.96, "c": 8.25}, "sites": [["Li", "4e", 0, 0.25, 0.6331], ["Co", "4c", 0.25, 0.25, 0.25], ["Pd", "4a", 0, 0, 0], ["O", "8h", 0, 0.0343, 0.2417], ["O", "8i", 0.2336, 0.25, 0.0181]], "relaxed_in": "r²SCAN+U (U = 2.3 eV on Co)", "starting_structure": "a guess, made by putting other elements into another crystal's structure, and relaxing or resizing it with learned potentials"}, "ground_state": {"method": "r²SCAN+U", "program": "dft", "energy_above_hull_meV_per_atom": 0, "magnetic_order": "none"}, "notes_on_the_results": {"on_the_method": {"known_error": "We have no test on bands as narrow as its holes', whose masses depend strongly on the functional and the U, and whose real carriers often hop as small polarons."}}, "run_times": {"this_property": ["r²SCAN+U single point with band energies, 6 runs (14 atoms, 300 k-points): from 11 s (bands at 114 k-points) to 19 s (bands at 320 k-points) on 16 vCPUs (Intel Xeon), summing to 87 s.", "BoltzTraP2, band interpolation and Boltzmann transport (14 atoms, 6 bands, 693 irreducible k-points): 33 s on 4 vCPUs (AMD EPYC).", "Together these used 25 vCPU-minutes."]}}